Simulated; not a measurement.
{"formula": "InRu2O6", "space_group": "P-3m1", "property": "orbital make-up of the electronic states", "method": {"name": "r²SCAN, with Löwdin's projections of the states", "program": "our DFT code", "known_error": "In our tests on 61 crystals, our DFT code and VASP agreed within 0.05 eV on a centre and 1 point on a share nine times in ten, but another choice of orbitals often changes a share by 10 to 60% of itself, and typically moves a centre by 0.1 eV, or by 0.3 for an early metal's d and 0.7 for a metal's p."}, "notes": ["Our DFT code projects the states on free atoms' orbitals, made orthogonal by Löwdin's method, and our own script averages over energy, so counts and shares are approximate.", "A shell's centre is the mean energy of the middle 80% of its filled states, over all its element's atoms, and its marks are the means around their 10% and 90% points. Its count includes its share of the bonds, so a formally empty shell has one too.", "What a shell has below the lowest energy that is counted, as in the 2s bands of N, O and F, is left out, so its count can be short.", "Energies are from the Fermi level, and states are counted down to −12 eV, or −17 for In 5s. A shell may have gaps between its marks, so its centre is a mean and needn't be a level. Weight in a distant band can pull a mark far out, and the centre too.", "Densities of states are of both spins, and are converged to about 5%, except beside narrow peaks and in dips. Those at the Fermi level are averaged over about 0.1 eV, so beside a steep edge they take in its tail.", "The rest of the states lies in shells that aren't named, such as most elements' outer s, or in no orbital, as between the atoms. Most metals' empty p shells aren't projected on, so their neighbours' counts and shares take in part of that weight.", "These states are calculated without spin–orbit coupling, which would split In 5p.", "The remaining notes are on the crystal's structure and ground state.", "Without a U, r²SCAN can turn an insulating oxide or halide with moments into a metal.", "r²SCAN can give a metal moments that are too large, or that the real one lacks, and can choose the wrong order."], "caution": "The crystal's structure or ground state is in some doubt; see the notes after the results.", "values": {"filled_shells": {"In 5s": {"electrons_per_atom": 0.5, "centre_eV": -6.47, "lower_mark_eV": -8.5, "upper_mark_eV": -2.4}, "In 5p": {"electrons_per_atom": 0.6, "centre_eV": -5.46, "lower_mark_eV": -7.6, "upper_mark_eV": -2.2}, "Ru 4d": {"electrons_per_atom": 5.8, "centre_eV": -4.48, "lower_mark_eV": -7.4, "upper_mark_eV": -0.9}, "O 2p": {"electrons_per_atom": 4.8, "centre_eV": -4.43, "lower_mark_eV": -7.2, "upper_mark_eV": -1.9}}, "states_at_the_fermi_level_per_eV_per_atom": 0.31, "mean_states_per_eV_per_atom_in_ranges_from_the_fermi_level": {"−1.5 to 0 eV": 0.33, "−0.3 to 0 eV": 0.13, "0 to 0.3 eV": 0.45, "0 to 1.5 eV": 0.37}, "shares_at_the_fermi_level_percent": {"Ru 4d": 62, "O 2p": 34, "In 5p": 1, "the rest": 3}, "states_at_the_fermi_level_per_eV_per_atom_of_its_element": {"In 5s": 0.007, "In 5p": 0.019, "Ru 4d": 0.87, "O 2p": 0.16}}, "structure": {"cell": {"a": 8.752, "c": 4.908}, "sites": [["In", "1a", 0, 0, 0], ["In", "2d", "1/3", "2/3", 0.4813], ["Ru", "6g", 0.3581, 0, 0], ["O", "6i", 0.127, 0.873, 0.8086], ["O", "6i", 0.2228, 0.7772, 0.2052], ["O", "6i", 0.4492, 0.5508, 0.7385]], "relaxed_in": "r²SCAN", "starting_structure": "a calculated one from the Alexandria database"}, "ground_state": {"method": "r²SCAN", "program": "our DFT code", "energy_above_hull_meV_per_atom": 78, "magnetic_order": "antiferromagnetic"}, "notes_on_the_results": {"notes": ["Within 1.5 eV of the Fermi level the density of states, per eV and atom and averaged over about 0.1 eV, is highest (1.18) at +0.35 eV. It stays above half of that from +0.23 to +0.42 eV. Unaveraged, it is under 0.002, as in a gap or a very light band, from about +1.02 to +1.42 eV.", "The remaining notes are on the crystal's structure and ground state.", "The ground state leaves out spin–orbit coupling, which is strong on Ru, and can change or remove the moments, and with them the order and any gap."]}, "run_times": {"this_property": ["Our DFT code, r²SCAN single point with density of states (54 atoms, 100 k-points, 567-point k-mesh for the density of states, spin-polarised): 3.5 min on 16 vCPUs (AMD EPYC)."]}}